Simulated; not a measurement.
{"formula": "BaS3", "space_group": "P2_12_12", "property": "large polarons", "method": {"name": "r²SCAN+rVV10, by Fröhlich's model and Feynman's solution of it, from the band masses, the Born charges and the vibrations at Γ, with the response to a field in r²SCAN", "program": "dft", "known_error": "In our tests on six simple semiconductors and halides, the electrons' coupling lay within 20% of the value that follows from measurements in five (listed by Devreese, arXiv:cond-mat/0004497) and was half of it in CuCl (whose measured phonon we took from memory), and holes, edges of d or f bands and compounds of Pb, Bi or Po weren't tested."}, "notes": ["Masses are in electron masses, at the polar phonons' energy from each band edge, and α is the Fröhlich coupling. The model leaves out short-range forces, which can trap a carrier whatever its α.", "Here k is in the reciprocal vectors of the cell that is given.", "The remaining notes are on the crystal's structure and ground state.", "A real form can lie above another if it is made at high pressure or temperature. DFT can also misrank two forms, as r²SCAN puts rutile above anatase, and hcp Co above bcc.", "The gap in r²SCAN+rVV10 is typically 20 to 30% too narrow, by our tests."], "caution": "Some of these results are doubtful; see the notes after them.", "structure": {"cell": {"a": 8.424, "b": 9.987, "c": 5.043}, "sites": [["Ba", "2a", 0, 0, 0.0142], ["Ba", "2b", 0, 0.5, 0.9727], ["S", "4c", 0.1861, 0.2092, 0.5925], ["S", "4c", 0.2447, 0.0076, 0.5308], ["S", "4c", 0.2499, 0.2491, 0.9857]], "relaxed_in": "r²SCAN+rVV10", "starting_structure": "a calculated one from the Materials Project"}, "values": {"electron_frohlich_coupling": 1.93, "electron_polaron_binding_meV": 38, "electron_polaron_mass_m_e": 0.69, "hole_frohlich_coupling": null, "hole_polaron_binding_meV": null, "hole_polaron_mass_m_e": null, "mean_longitudinal_polar_phonon_meV": 19}, "ground_state": {"method": "r²SCAN+rVV10", "program": "dft", "energy_above_hull_meV_per_atom": 59, "magnetic_order": "none"}, "notes_on_the_results": {"notes": ["ε∞ is 5.59 and ε₀ is 11.5, and 1/ε∞ − 1/ε₀, as a mean over directions, is 0.0940. The longitudinal polar modes that screen most lie between 12 and 26 meV.", "Electrons, at the zone-boundary point k = (0, 0, 0.5): the conductivity mass is 0.44, and α uses ⟨√m⟩² = 0.53. Summed over the polar modes, α is 1.93, and with a mean phonon of 19 meV the length √(ħ/2mω) is 19.4 Å. The polaron is bound by 37.8 meV, and its mass is 0.69. With the band's anisotropy, the coupling is taken to add to the polaron's mass as α = 2.36 would in a round band. By direction and band, the masses run from about 0.22 to 1.9 or more, so one mass stands for them only roughly.", "Holes, at a point near k = (0.42, 0, 0.5): the conductivity mass is 0.61, and α uses ⟨√m⟩² = 2.4, over 2 bands. Summed over the polar modes, α is 4.19, and with a mean phonon of 19 meV the length √(ħ/2mω) is 9.1 Å. The polaron is bound by 85.2 meV, and its mass is 0.92. With the band's anisotropy, the coupling is taken to add to the polaron's mass as α = 2.15 would in a round band. The bands' mixing, which is left out, would make the polaron heavier. By direction and band, the masses run from about 0.97 to 58 or more, so one mass stands for them only roughly. None of these numbers for the holes counts as a value, since in some directions their band turns back short of the energy at which its mass is fitted, which can make the conductivity mass several times too light.", "With so narrow a calculated gap, ε∞ and a light band's mass can be far off, and the polarons' values with them.", "The remaining notes are on the crystal's structure and ground state.", "The crystal lies 59 meV per atom above another structure of this formula, one from the Materials Project in space group P-42_1m."]}, "run_times": {"this_property": ["r²SCAN+rVV10 finite-difference Γ-point phonons with their ground state (16 atoms, 48 k-points): 1.9 min on 16 vCPUs (AMD EPYC).", "r²SCAN DFPT permittivity and Born charges with their ground state (16 atoms, 48 k-points, further k-points of its own for the field's response): 50 s on 16 vCPUs (AMD EPYC).", "r²SCAN+rVV10 single point with band energies, 2 runs (16 atoms, 24 k-points): 14 s (bands at 56 k-points) and 24 s (bands at 99 k-points) on 16 vCPUs (AMD EPYC).", "r²SCAN+rVV10 single point with band energies, 2 runs (16 atoms, 24 k-points): 14 s (bands at 1 k-point) and 25 s (bands at 10 k-points) on 4 vCPUs.", "Together these used 57 vCPU-minutes."]}}